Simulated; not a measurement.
{"formula": "ThAl2", "space_group": "P6/mmm", "property": "Bader charges", "method": {"name": "r²SCAN, with Bader's analysis of the density", "program": "our DFT code", "known_error": "In our tests on over 100 crystals, our DFT code's and VASP's mean charges of an element differed by 0.01 e in the median, and by about 0.3 e at most, in perchlorates, where our DFT code's match a calculation with all the electrons."}, "notes": ["A Bader charge is not an oxidation state: in a salt it's usually smaller, and in an alloy it also counts how the atoms share the space.", "Our own script averages the atoms' charges, and gives any maximum of the density on a bond between two like atoms of a non-metal or metalloid to those atoms.", "Electrons between the atoms, as in an electride, count as an atom's unless the density has a maximum there.", "The values leave out spin–orbit coupling."], "values": {"mean_charges_e": {"Th": 1.39, "Al": -0.7}, "mean_basin_volumes_Å3": {"Th": 26.2, "Al": 22.1}}, "structure": {"cell": {"a": 4.403, "c": 4.189}, "sites": [["Th", "1a", 0, 0, 0], ["Al", "2d", "1/3", "2/3", 0.5]], "relaxed_in": "r²SCAN", "starting_structure": "a measured one from the Crystallography Open Database"}, "ground_state": {"method": "r²SCAN", "program": "our DFT code", "energy_above_hull_meV_per_atom": 0, "magnetic_order": "none"}, "run_times": {"this_property": ["Our DFT code, r²SCAN single point with Bader charges (3 atoms, 3,600 k-points): 8 s on 4 vCPUs (AMD EPYC)."]}}